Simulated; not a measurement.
{"formula": "Ti3Nb2Rh", "space_group": "Cmmm", "property": "orbital make-up of the electronic states", "method": {"name": "r²SCAN, with Löwdin's projections of the states", "program": "our DFT code", "known_error": "In our tests on 61 crystals, our DFT code and VASP agreed within 0.05 eV on a centre and 1 point on a share nine times in ten, but another choice of orbitals often changes a share by 10 to 60% of itself, and typically moves a centre by 0.1 eV, or by 0.3 for an early metal's d and 0.7 for a metal's p."}, "notes": ["Our DFT code projects the states on free atoms' orbitals, made orthogonal by Löwdin's method, and our own script averages over energy, so counts and shares are approximate.", "A shell's centre is the mean energy of the middle 80% of its filled states, over all its element's atoms, and its marks are the means around their 10% and 90% points. Its count includes its share of the bonds, so a formally empty shell has one too.", "Energies are from the Fermi level, and states are counted down to −12 eV, or −17 for Ti 3d and Nb 4d. A shell may have gaps between its marks, so its centre is a mean and needn't be a level. Weight in a distant band can pull a mark far out, and the centre too.", "Densities of states are of both spins, and are converged to about 5%, except beside narrow peaks and in dips. Those at the Fermi level are averaged over about 0.1 eV, so beside a steep edge they take in its tail.", "The rest of the states lies in shells that aren't named, such as most elements' outer s, or in no orbital, as between the atoms. Most metals' empty p shells aren't projected on, so their neighbours' counts and shares take in part of that weight."], "structure": {"cell": {"a": 4.422, "b": 13.387, "c": 6.625}, "sites": [["Ti", "4k", 0, 0, 0.268], ["Ti", "8n", 0, 0.33, 0.2663], ["Nb", "2b", 0.5, 0, 0], ["Nb", "2c", 0.5, 0, 0.5], ["Nb", "4i", 0, 0.1663, 0], ["Rh", "4j", 0, 0.1688, 0.5]], "relaxed_in": "r²SCAN", "starting_structure": "a calculated one from the Alexandria database"}, "values": {"filled_shells": {"Ti 3d": {"electrons_per_atom": 2.8, "centre_eV": -1.54, "lower_mark_eV": -3.6, "upper_mark_eV": -0.2}, "Nb 4d": {"electrons_per_atom": 4.5, "centre_eV": -1.58, "lower_mark_eV": -3.3, "upper_mark_eV": -0.3}, "Rh 4d": {"electrons_per_atom": 8.3, "centre_eV": -3.21, "lower_mark_eV": -4.1, "upper_mark_eV": -1.7}}, "states_at_the_fermi_level_per_eV_per_atom": 1.05, "mean_states_per_eV_per_atom_in_ranges_from_the_fermi_level": {"−1.5 to 0 eV": 1.18, "−0.3 to 0 eV": 1.26, "0 to 0.3 eV": 1.04, "0 to 1.5 eV": 0.95}, "shares_at_the_fermi_level_percent": {"Ti 3d": 48, "Nb 4d": 34, "Rh 4d": 3, "the rest": 15}, "states_at_the_fermi_level_per_eV_per_atom_of_its_element": {"Ti 3d": 1.01, "Nb 4d": 1.07, "Rh 4d": 0.22}}, "ground_state": {"method": "r²SCAN", "program": "our DFT code", "energy_above_hull_meV_per_atom": 57, "magnetic_order": "none"}, "notes_on_the_results": {"notes": ["Within 1.5 eV of the Fermi level the density of states, per eV and atom and averaged over about 0.1 eV, is highest (1.61) at −0.40 eV. It stays above half of that from −1.08 to +0.38 eV. Within 1.5 eV of the Fermi level it is lowest (0.65) at +0.55 eV."]}, "run_times": {"this_property": ["Our DFT code, r²SCAN single point with density of states (12 atoms, 486 k-points, 2,560-point k-mesh for the density of states): 55 s on 16 vCPUs (AMD EPYC)."]}}